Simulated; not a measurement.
{"formula": "Mg5Te4S", "space_group": "I-4m2", "property": "phonon spectrum", "method": {"name": "harmonic phonons by finite displacements in r²SCAN+rVV10", "program": "The DFT code for the forces and phonopy 4.13 for the dynamical matrices, with our own scripts for the force constants, their interpolation and the sums", "known_error": "In our tests of r²SCAN on insulators without moments, the highest optical frequency at Γ, without any longitudinal shift, was typically 1.3% from the measured one (91 crystals) and the entropy at 298 K 1.2% (62), with nine in ten within about 6 and 4%, but one soft polar mode was 30% too low. Those tests had phonopy's usual interpolation, and not this one, which hasn't been tested against measurement. It's least sure for the softest sound waves, which it can make too stiff or too soft, and so for the displacements, above all in layers, chains or molecules."}, "notes": ["The force constants are from frozen waves at 4 distinct wavevectors, on a superlattice that is at least 8 Å across. One further wave was calculated apart, and the interpolation doesn't use it.", "The LO–TO splitting is from Born charges and ε∞ found by perturbation theory with r²SCAN.", "The optical frequencies at Γ are without the shift of the longitudinal modes.", "On a superlattice under 10 Å across the displacements may be off by 5% or more, since it has few of the long waves on which they rest.", "The sums over the modes are given whether or not the crystal survives to each temperature, and leave out anharmonicity and thermal expansion.", "An instability between the calculated wavevectors could be missed, as could a weak one to a uniform strain.", "The Debye temperature is that of a Debye spectrum with the same mean frequency, and can lie far from the usual one, which rests on the sound waves.", "Wavevectors q are in the reciprocal axes of the conventional cell.", "The values leave out spin–orbit coupling.", "The remaining notes are on the crystal's structure and ground state.", "The gap in r²SCAN+rVV10 is typically 20 to 30% too narrow, by our tests.", "With spin–orbit coupling a gap in r²SCAN+rVV10 is usually too narrow, so it needn't be nearer the real one than the gap without."], "structure": {"cell": {"a": 4.467, "c": 30.93}, "sites": [["Mg", "2a", 0, 0, 0], ["Mg", "4e", 0, 0, 0.2126], ["Mg", "4e", 0, 0, 0.3932], ["Te", "4f", 0, 0.5, 0.0534], ["Te", "4f", 0, 0.5, 0.6599], ["S", "2c", 0, 0.5, 0.25]], "relaxed_in": "r²SCAN+rVV10", "starting_structure": "a calculated one, made by putting other elements into a structure from the Materials Project or the Crystallography Open Database and relaxing it with the learned potential PET-OMat"}, "values": {"has_imaginary_modes": false, "highest_frequency_cm-1": 338, "optical_frequencies_at_gamma_cm-1": [41, 41, 42, 42, 53, 53, 69, 83, 100, 100, 120, 165, 235, 235, 239, 239, 244, 244, 253, 255, 255, 275, 299, 300, 301, 301, 318], "highest_longitudinal_frequency_at_gamma_cm-1": 336, "frequencies_at_zone_boundary_cm-1": {"q = (0, 0, 1)": [24, 24, 24, 24, 35, 44, 50, 50, 51, 51, 99, 100, 100, 114, 166, 235, 235, 239, 239, 244, 244, 255, 255, 275, 299, 300, 301, 301, 301, 327], "q = (1/2, 0, 1/2)": [37, 38, 41, 43, 52, 54, 56, 72, 77, 96, 110, 114, 117, 158, 201, 239, 240, 244, 246, 247, 250, 253, 259, 260, 275, 275, 285, 291, 300, 306], "q = (1/2, 1/2, 0)": [58, 58, 61, 64, 64, 68, 79, 80, 81, 119, 120, 123, 125, 202, 202, 239, 239, 243, 243, 244, 246, 249, 267, 267, 267, 270, 271, 280, 305, 308]}, "dispersion_cm-1": {"(ζ, 0, 0)": {"ζ = 0": [0, 0, 0, 41, 41, 42, 42, 53, 53, 69, 83, 100, 100, 120, 165, 235, 235, 239, 240, 244, 251, 253, 255, 270, 275, 299, 300, 301, 318, 336], "ζ = 1/2*": [37, 38, 43, 43, 48, 54, 61, 69, 78, 97, 109, 115, 117, 158, 201, 239, 240, 244, 246, 247, 250, 253, 259, 260, 275, 275, 285, 291, 300, 306], "ζ = 1": [24, 24, 24, 24, 35, 44, 50, 50, 51, 51, 99, 100, 100, 114, 166, 235, 235, 239, 239, 244, 244, 255, 255, 275, 299, 300, 301, 301, 301, 327]}, "(ζ, ζ, 0)": {"ζ = 0": [0, 0, 0, 41, 41, 42, 42, 53, 53, 69, 83, 100, 100, 120, 165, 235, 235, 239, 240, 244, 251, 253, 255, 270, 275, 299, 300, 301, 318, 336], "ζ = 1/4*": [40, 42, 47, 49, 60, 61, 71, 73, 84, 94, 107, 114, 124, 165, 183, 237, 238, 244, 245, 250, 252, 252, 257, 262, 272, 277, 279, 281, 294, 332], "ζ = 1/2": [58, 58, 61, 64, 64, 68, 79, 80, 81, 119, 120, 123, 125, 202, 202, 239, 239, 243, 243, 244, 246, 249, 267, 267, 267, 270, 271, 280, 305, 308]}, "(0, 0, ζ)": {"ζ = 0": [0, 0, 0, 41, 41, 42, 42, 53, 53, 69, 83, 100, 100, 120, 166, 235, 235, 239, 239, 244, 244, 255, 255, 275, 299, 300, 301, 301, 302, 327], "ζ = 1/2*": [12, 12, 20, 34, 34, 47, 47, 52, 52, 58, 92, 100, 100, 118, 166, 235, 235, 239, 239, 244, 244, 255, 255, 275, 299, 300, 301, 301, 301, 327], "ζ = 1": [24, 24, 24, 24, 35, 44, 50, 50, 51, 51, 99, 100, 100, 114, 166, 235, 235, 239, 239, 244, 244, 255, 255, 275, 299, 300, 301, 301, 301, 327]}}, "density_of_states": {"bin_width_cm-1": 20, "percent_of_modes": [0, 4, 15, 10, 4, 9, 2, 1, 2, 2, 1, 7, 20, 11, 7, 3, 2]}, "mean_frequency_cm-1": 175, "mean_frequency_by_element_cm-1": {"Mg": 233, "Te": 94, "S": 213}, "debye_temperature_of_the_mean_frequency_K": 336, "widest_gap_cm-1": 33, "branch_groups": [{"branches": 15, "range_cm-1": [0, 202], "kinetic_energy_percent": {"Te": 71, "Mg": 19, "S": 10}}, {"branches": 15, "range_cm-1": [235, 338], "kinetic_energy_percent": {"Mg": 81}}], "zero_point_energy_meV_per_atom": 32.6, "vibrational_free_energy_meV_per_atom": {"50 K": 31, "100 K": 26, "200 K": 5, "298 K": -27, "600 K": -167, "1000 K": -412}, "vibrational_entropy_J_per_K_mol_atoms": {"50 K": 5.9, "100 K": 13.8, "200 K": 26.6, "298 K": 35.5, "600 K": 52.3, "1000 K": 64.9}, "isochoric_heat_capacity_J_per_K_mol_atoms": {"50 K": 8.3, "100 K": 15.0, "200 K": 21.3, "298 K": 23.1, "600 K": 24.5, "1000 K": 24.8}, "isochoric_specific_heat_at_298_K_J_per_g_K": 0.349, "mean_on_site_force_constant_N_per_m": {"Mg": 85, "Te": 98, "S": 99}, "rms_displacement_along_one_axis_at_298_K_Å": {"Mg": 0.141, "Te": 0.132, "S": 0.122}, "rms_displacement_along_one_axis_at_0_K_Å": {"Mg": 0.063, "Te": 0.045, "S": 0.057}, "rms_displacement_by_axis_at_298_K_Å": {"Mg": {"c": 0.148, "perpendicular to c": 0.137}, "Te": {"c": 0.138, "perpendicular to c": 0.13}, "S": {"c": 0.137, "perpendicular to c": 0.114}}}, "ground_state": {"method": "r²SCAN+rVV10", "program": "dft", "energy_above_hull_meV_per_atom": 38, "magnetic_order": "none"}, "notes_on_the_results": {"notes": ["For the interpolation, each force constant, apart from the dipoles' part, which is summed by Ewald's method, is shared among its pair's periodic images, with weights that fall as the seventh power of their distance, and the shares are then adjusted to meet Born and Huang's conditions of rotational invariance and zero stress. That leaves the modes at the superlattice's own wavevectors as they were calculated.", "Calculated apart, the lowest mode is 29 cm⁻¹ at q = (1/8, 1/8, 0), where the interpolation gives 26.", "The zone's boundary is listed only where a wave doubles the cell. The softest mode there has 73% of its kinetic energy on Te and 20% on Mg, and moves the atoms mostly perpendicular to c.", "The dispersion's lines are in the reciprocal axes of the conventional cell, and run from Γ up to the wave that doubles the primitive cell. A point with * is interpolated, which is least sure for the lowest branches, and can make a real mode imaginary, or an imaginary one real. At ζ = 0 the longitudinal modes have their shift for that direction. On a superlattice under 10 Å across, a low mode with * can be off by half or more, as one was in our test of HfVGe."]}, "run_times": {"this_property": ["r²SCAN+rVV10 single point, 2 runs (10 atoms): 14 s (72 k-points) and 33 s (80 k-points) on 4 vCPUs (AMD EPYC).", "r²SCAN+rVV10 single point, 55 runs: from 8 s (10 atoms, 72 k-points) to 1.9 min (80 atoms, 10 k-points) on 16 vCPUs (AMD EPYC), summing to 26 min.", "r²SCAN DFPT permittivity and Born charges with their ground state (10 atoms, 49 k-points, further k-points of its own for the field's response): 19 s on 16 vCPUs (AMD EPYC).", "phonopy, phonon spectrum and thermal properties from given force constants (10 atoms): 3 s on 4 vCPUs (AMD EPYC).", "phonopy, phonon spectrum and thermal properties from given force constants (10 atoms): 11 s on 1 vCPU (Intel Xeon).", "phonopy, phonon density of states from given force constants (10 atoms): 4 s on 1 vCPU (Intel Xeon).", "phonopy, phonon dispersion from given force constants (10 atoms): 1 s on 1 vCPU (Intel Xeon).", "Together these used 7.0 vCPU-hours."]}}